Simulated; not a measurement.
{"formula": "TiMnCoPt", "space_group": "F-43m", "property": "plasma frequency and Fermi velocity", "method": {"name": "r²SCAN", "program": "The DFT code and BoltzTraP2 26.3.1", "known_error": "In our tests on 28 metals, its plasma frequencies missed the measured ones by 13% in the median and were mostly too high, most of all in the magnets Fe and FeSn, at 1.7 and 2.6 times the measured."}, "notes": ["BoltzTraP2 interpolated the bands from 120 irreducible k-points. The sums over the Fermi surface are at 300 K, without spin–orbit coupling. The plasma frequency is Drude's, unscreened. All electrons are taken to have one mean free path λ, which isn't calculated. Correlations that make electrons heavier are left out.", "These are the figures of the magnetic order that is given, and can change much with that order.", "The remaining notes are on the crystal's structure and ground state.", "r²SCAN puts the magnetic metals Cr, Fe and Co too low in energy beside many of their compounds, so one that has been made can seem unstable, most of all where that element is among its competing phases.", "r²SCAN can give a metal moments that are too large, or that the real one lacks, and can choose the wrong order."], "structure": {"cell": {"a": 6.099}, "sites": [["Ti", "4a", 0, 0, 0], ["Mn", "4b", 0.5, 0.5, 0.5], ["Co", "4c", 0.25, 0.25, 0.25], ["Pt", "4d", 0.75, 0.75, 0.75]], "relaxed_in": "r²SCAN", "starting_structure": "a calculated one from the Alexandria database"}, "values": {"plasma_frequency_eV": 3.66, "rms_fermi_velocity_1e5_m_per_s": 4.23, "resistivity_times_mean_free_path_1e-16_ohm_m2": 16.0, "spin_polarisation_of_current_percent": 85}, "ground_state": {"method": "r²SCAN", "program": "dft", "energy_above_hull_meV_per_atom": 8, "magnetic_order": "ferromagnetic"}, "notes_on_the_results": {"notes": ["The mean plasma frequency is 3.52 eV for the majority spin and 1.00 eV for the minority spin, which add in squares. In these sums the two spins have 0.36 and 0.05 states per eV and atom, with root-mean-square velocities of 4.34 and 3.34 × 10⁵ m/s. With one relaxation time, the current's spin polarisation is 85%, in favour of the majority spin."]}, "run_times": {"this_property": ["r²SCAN single point with band energies, 3 runs (4 atoms, 16×16×16 k-mesh, spin-polarised): from 35 s (bands at 56 k-points) to 47 s (bands at 320 k-points) on 4 vCPUs (Intel Xeon), summing to 2.0 min.", "BoltzTraP2, band interpolation and Boltzmann transport, 2 runs (4 atoms, 8 bands): 8 s (56 irreducible k-points) and 9 s (120 irreducible k-points) on 4 vCPUs (AMD EPYC).", "Together these used 9.3 vCPU-minutes."]}}